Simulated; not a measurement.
{"formula": "GdAlO3", "space_group": "Pnma", "property": "refractive index and optical absorption", "method": {"name": "r²SCAN by independent particles, moved to HSE06's gap, without excitons, local fields, phonons or spin–orbit coupling", "program": "dft", "known_error": "We have no test on magnets, and in our tests on 54 other crystals with direct gaps over 1.2 eV, it missed the refractive index measured below the gap by 3% on average."}, "notes": ["In a magnet one shift for all transitions is crude, and those within an ion's own shell, which colour many such crystals, are missing. r²SCAN misplaces the f levels of Gd, so the transitions from or to them are unreliable.", "The onsets share the error of HSE06's gap. In our tests on 19 crystals other than halides to which it gave over 6 eV, HSE06 missed the measured gap, mostly an edge of absorption, by 0.65 eV on average, and was usually too narrow.", "The remaining notes are on the crystal's structure and ground state.", "The gap in r²SCAN is typically 20 to 30% too narrow, by our tests.", "r²SCAN can choose the wrong magnetic order, or give one to a crystal that really has none."], "values": {"refractive_index_at_long_wavelengths": 1.92, "electronic_permittivity": 3.7, "refractive_index_at_589_nm": 1.94, "refractive_index_at_589_nm_by_polarisation": {"along a": 1.95, "along b": 1.93, "along c": 1.96}, "birefringence_at_long_wavelengths": 0.023, "birefringence_at_589_nm": 0.024, "abbe_number": 65, "onset_of_direct_absorption_at_1_per_μm_eV": 6.87, "onset_above_band_gap_eV": 0.03, "onset_of_direct_absorption_at_10_per_μm_eV": 6.93, "direct_absorption_at_589_nm_per_μm": 0, "efficiency_of_an_ideal_solar_cell_0.5_μm_thick_by_direct_absorption_percent": 0.0}, "structure": {"cell": {"a": 5.307, "b": 7.444, "c": 5.247}, "sites": [["Gd", "4c", 0.0397, 0.25, 0.491], ["Al", "4a", 0, 0, 0], ["O", "4c", 0.4849, 0.25, 0.5742], ["O", "8d", 0.2147, 0.5394, 0.7152]], "relaxed_in": "r²SCAN", "starting_structure": "a measured one from the Crystallography Open Database"}, "ground_state": {"method": "r²SCAN", "program": "dft", "energy_above_hull_meV_per_atom": 0, "magnetic_order": "antiferromagnetic"}, "notes_on_the_results": {"notes": ["Every transition is moved up by 1.97 eV, which makes the least direct gap 6.83 eV, as in HSE06. That is also its band gap.", "The transition across r²SCAN's least direct gap, at Γ, is weak: its Kane energy 2|p|²/m is 0.06 eV, as a mean over polarisations (0.08 along a, 0.05 along b and 0.05 along c). Several states lie at each end, and the Kane energy is summed over those at one end. The first transition at that point whose mean Kane energy is 1 eV or more lies 1.98 eV higher. But absorption is strong just above that gap, so the transition across the least direct gap doesn't describe the edge.", "Up to 14 eV, the mean ε₂, smoothed, has peaks of 1.6 at 7.2 eV and 6.2 at 11.4 eV."]}, "run_times": {"this_property": ["HSE06 single point with band energies (20 atoms, 24 k-points, bands at 4 k-points, spin-polarised): 2.6 min on 16 vCPUs (AMD EPYC).", "r²SCAN single point with independent-particle optics, 2 runs (20 atoms, 200 k-points, spin-polarised): 53 s (1 k-point for the optics, 82 empty bands) and 6.7 min (98 empty bands) on 16 vCPUs (AMD EPYC).", "Together these used 2.7 vCPU-hours."]}}